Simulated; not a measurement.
{"formula": "IrSbS", "space_group": "Pca2_1", "property": "piezoelectric response", "method": {"name": "r²SCAN, from the Berry phases and stresses of strained cells, the Born charges and the vibrations at Γ, at 0 K", "program": "dft", "known_error": "In our tests of r²SCAN on three crystals like wurtzite, d₃₃ was 2 to 20% from the measured one, and a soft crystal's coefficients, or those whose electrons' and atoms' parts largely cancel, can be much further off."}, "notes": ["The coefficients are the independent ones of one domain, in Voigt's notation, with x along a and y in the plane of a and b. e is for a held strain, and d for a free crystal.", "The values leave out spin–orbit coupling.", "The remaining notes are on the crystal's structure and ground state.", "The gap in r²SCAN is typically 20 to 30% too narrow, by our tests."], "caution": "Some of these results are doubtful; see the notes after them.", "structure": {"cell": {"a": 6.079, "b": 6.066, "c": 6.079}, "sites": [["Ir", "4a", 0.0093, 0.2347, 0], ["Sb", "4a", 0.1194, 0.6344, 0.1166], ["S", "4a", 0.118, 0.1266, 0.3795]], "relaxed_in": "r²SCAN", "starting_structure": "a calculated one from the Materials Project"}, "values": {"largest_longitudinal_e_C_per_m2": 0.18, "largest_longitudinal_d_pC_per_N": 0.7, "largest_shear_d_pC_per_N": 1.8, "size_of_hydrostatic_d_pC_per_N": 0.4, "largest_longitudinal_g_mV_m_per_N": 4.2, "largest_thickness_coupling_k2_percent": 0.1, "largest_shear_thickness_coupling_k2_percent": 0.2, "largest_clamped_film_e31f_C_per_m2": 0.21, "largest_harvesting_figure_GPa": 0.3, "e_C_per_m2": {"e15": -0.14, "e24": -0.03, "e31": -0.05, "e32": 0.02, "e33": 0.18}, "d_pC_per_N": {"d15": -1.8, "d24": -0.4, "d31": -0.3, "d32": 0.0, "d33": 0.7}, "elastic_constants_GPa": {"C11": 317, "C12": 70.5, "C13": 70.0, "C22": 329, "C23": 70.4, "C33": 313, "C44": 84.2, "C55": 79.7, "C66": 84.8}}, "ground_state": {"method": "r²SCAN", "program": "dft", "energy_above_hull_meV_per_atom": 0, "magnetic_order": "none"}, "notes_on_the_results": {"notes": ["The longitudinal e is largest in size along c, at +0.18 C/m². Of that, −0.62 comes from the electrons with the atoms held, and +0.80 from the atoms' shifts, which follow the vibration at 207 cm⁻¹ (70% Sb and 24% Ir, by kinetic energy).", "A plate's most nearly longitudinal thickness vibration has a coupling k² of up to 0.1%, with the plate's normal along c. Along it, the static permittivity with the cell held is 18.9, and the stiffness against stretching is 313 GPa. A shear thickness vibration's k² is up to 0.2%, with the normal along a. Its motion is along (x, y, z) = (0.00, 0.00, 1.00), with an e of 0.14 C/m² in size and a stiffness at zero field of 79.7 GPa. The static permittivity along that normal is 18.6.", "In a film that its substrate holds in the plane, the transverse coefficient e₃₁,f, which is the charge on its faces for a stretch in the plane, is up to 0.21 C/m² in size, with the film's normal along (x, y, z) = (0.87, 0.00, 0.49). With that normal, e₃₁,f is +0.21 C/m² for a stretch along (x, y, z) = (−0.49, 0.00, 0.87), against +0.04 for one across that. Of the +0.21, −0.46 comes from the electrons with the atoms held, and +0.67 from the atoms' shifts, to which the vibration at 203 cm⁻¹ (72% Sb and 25% Ir, by kinetic energy) gives +0.38. The harvesting figure e₃₁,f²/ε is up to 0.3 GPa, with the normal along (x, y, z) = (0.87, 0.00, 0.49), where the film's relative permittivity is 18.7.", "In size, the largest longitudinal d is 0.7 pC/N, along (x, y, z) = (0.86, 0.00, 0.50). The largest voltage coefficient g of a plate with electrodes on its faces, which is d over the free crystal's permittivity, both along its normal, is 4.2 mV m/N, along (x, y, z) = (0.86, 0.00, 0.50). The largest shear coefficient of any cut is 1.8 pC/N in size, with the field along a, and the shear in a plane that contains the field. The hydrostatic coefficient, which is the polarisation that an equal pressure on all sides gives, is 0.4 pC/N in size. For a field along the polar axis, in whichever sense gives the larger result, the least of the three principal strain coefficients is −0.3 pC/N. That is no further from zero than its error of 0.8 pC/N, so its sign isn't settled.", "The electrons' and the atoms' parts largely cancel, so e and the figures that follow from it are rough."]}, "run_times": {"this_property": ["r²SCAN DFPT Γ-point phonons, permittivity and Born charges with their ground state (12 atoms, 96 k-points, further k-points of its own for the field's response): 91 s on 16 vCPUs (AMD EPYC).", "r²SCAN single point with Berry-phase polarisation, 4 runs (12 atoms, 6×6×6 k-mesh): 1.8 to 2.3 min each on 4 vCPUs (AMD EPYC), summing to 8.5 min.", "r²SCAN single point with Berry-phase polarisation, 3 runs (12 atoms, 6×6×6 k-mesh): 43 to 44 s each on 16 vCPUs (AMD EPYC), summing to 2.2 min.", "Together these used 93 vCPU-minutes."]}}